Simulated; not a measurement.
{"formula": "AuAl0.476In1.524", "space_group": "Fm-3m", "property": "random alloy", "of": {"alloy": "Au(Al1-xInx)2", "x": 0.762}, "method": {"name": "r²SCAN on a special quasirandom cell of 63 atoms, at 0 K and without the entropy of mixing", "program": "The DFT code, and icet 4.0 for the arrangement", "known_error": "We have no test on such alloys, and in our tests on eight alloys of two metals, the mixing energy missed the measured or fitted one by 17 meV per atom on average, and by 48 in Cu–Au."}, "notes": ["Neither end member was found to have moments, and the cell was calculated without spin.", "The distances are means over each shared site's 4 nearest atoms.", "The formation energy is relative to fcc Au, fcc Al and tetragonal In.", "Our list of phases has no other structure of this formula, so none was compared."], "structure": {"cell": {"a": 6.433}, "sites": [["Au", "4a", 0, 0, 0], [{"Al": 0.238, "In": 0.762}, "8c", 0.25, 0.25, 0.25]], "relaxed_in": "r²SCAN", "starting_structure": "one between the relaxed AuAl2 and AuIn2, both begun in the structure of AuAl2, which is a measured one from the Crystallography Open Database"}, "values": {"mixing_energy_meV_per_atom": 39.0, "interaction_parameter_eV_per_shared_site": 0.323, "formation_energy_eV_per_atom": -0.314, "density_g_per_cm3": 9.6, "volume_Å3_per_atom": 22.19, "volume_above_vegards_law_percent": -0.2, "mean_nearest_neighbour_distances_Å": {"Au–Al": 2.68, "Au–In": 2.82}}, "ground_state": {"method": "r²SCAN", "program": "dft", "energy_above_hull_meV_per_atom": 39}, "notes_on_the_results": {"notes": ["The mixing energy takes the end members on the cell's own k-points, and would be 39.0 meV per atom with them on their usual meshes. In our tests on small cells of metals, the k-points left errors of up to 4 meV per atom in the mixing energy.", "The structure is the supercell's average, in AuAl2's symmetry, and the atoms lie up to 0.27 Å from its sites. A learned potential took the relaxation's first steps, and DFT finished it."]}, "run_times": {"this_property": ["r²SCAN single point, 10 runs (3 atoms): from 2 s (8×8×8 k-mesh, light settings) to 28 s (1,344 k-points) on 4 vCPUs, summing to 76 s.", "r²SCAN single point (63 atoms, 4×4×4 k-mesh): 5.5 min on 16 vCPUs (AMD EPYC).", "r²SCAN relaxation, 4 runs (3 atoms, 4 steps): from 5 s (9×9×9 k-mesh) to 29 s (14×14×14 k-mesh) on 4 vCPUs, summing to 57 s.", "r²SCAN relaxation (63 atoms, 3×3×3 k-mesh, 5 steps): 18 min on 16 vCPUs (AMD EPYC).", "r²SCAN single point with band energies, 2 runs (3 atoms, 9×9×9 k-mesh): 2 s (bands at 145 k-points) and 8 s (bands at 108 k-points) on 4 vCPUs.", "r²SCAN single point with density of states (3 atoms, 14×14×14 k-mesh): 4 s on 4 vCPUs (AMD EPYC).", "r²SCAN+SOC single point with density of states (3 atoms, 14×14×14 k-mesh): 6 s on 16 vCPUs (AMD EPYC).", "The learned potential PET-MAD, first guess at the structure, which DFT may not use (3 atoms): 12 s on 4 vCPUs (AMD EPYC).", "The learned potential PET-MAD, relaxations of the shaken end members, with the choice of their supercell (63 atoms): 42 s on 4 vCPUs (AMD EPYC).", "icet and the learned potential PET-MAD, search for a special quasirandom structure, and its relaxation to start DFT from (63 atoms): 31 s on 4 vCPUs (AMD EPYC).", "Together these used 6.6 vCPU-hours.", "Of these, the runs added for a random alloy's supercell (methods run: r²SCAN, a learned potential) used 6.5 vCPU-hours.", "A calculation may also rest on runs that weren't added for it.", "Its runs, timed or not, include those on its pure end members."]}}